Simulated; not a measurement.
{"formula": "CdSiAsP", "space_group": "Cc", "property": "point defect", "of": {"defect": "Si vacancy"}, "method": {"name": "r²SCAN supercell at one k-point, searched from several starting structures in PBEsol, corrected for its size, and set against HSE06's band edges", "program": "VASP 6.6.1, with our DFT code for the band edges and the permittivity, and pydefect 0.10.1 for the correction"}, "notes": ["Charges from +4 to −4 were calculated, in a supercell of 48 atoms whose images lie 10.6 Å apart. There, at one mean-value k-point, away from Γ, VASP relaxed 71 defect structures with PBEsol, and then, with r²SCAN, the best at each charge that the defect held. A relaxation stops, often at its first step in the second functional, once it is predicted to gain under 4 meV more in the first or 8 meV in the second, and that gain is counted. One that runs out of steps may have up to 50 meV left. The size correction (after Kumagai and Oba) uses a static permittivity of 12.5 to 13.2 by axis.", "At a charge of −2 or above, the vacancy's holes can bond the anions around it in many ways. So further starting structures brought those anions together, or moved one towards the empty site. The most promising new structures, if any, were also relaxed in r²SCAN, and count where it finds them clearly lower. A still lower one isn't ruled out.", "The remaining notes are on the crystal's structure and ground state.", "The gap in r²SCAN is typically 20 to 30% too narrow, by our tests."], "caution": "Some of these results are doubtful; see the notes after them.", "structure": {"cell": {"a": 8.217, "b": 8.213, "c": 6.694, "beta": 127.05}, "sites": [["Cd", "4a", 0, 0.1332, 0], ["Si", "4a", 0.0128, 0.38, 0.5], ["As", "4a", 0.1545, 0.1443, 0.7493], ["P", "4a", 0.1121, 0.3991, 0.251]], "relaxed_in": "r²SCAN", "starting_structure": "a calculated one from the Open Quantum Materials Database"}, "values": {"host_band_gap_eV": 1.82, "stable_charges": [2, 1, 0, -2, -3, -4], "transition_levels": [{"charges": "+2/+1", "above_valence_band_eV": 0.5, "below_conduction_band_eV": 1.32}, {"charges": "+1/0", "above_valence_band_eV": 0.6, "below_conduction_band_eV": 1.22}, {"charges": "0/-2", "above_valence_band_eV": 1.25, "below_conduction_band_eV": 0.57}, {"charges": "-2/-3", "above_valence_band_eV": 1.41, "below_conduction_band_eV": 0.41}, {"charges": "-3/-4", "above_valence_band_eV": 1.46, "below_conduction_band_eV": 0.36}], "formation_energy_with_fermi_level_at_valence_band_top_eV": {"+3": 2.04, "+2": 1.2, "+1": 1.7, "0": 2.3, "-1": 3.68, "-2": 4.8, "-3": 6.21, "-4": 7.67}, "formation_energy_with_fermi_level_in_mid_gap_eV": 2.3, "growth_for_these_energies": {"favours_the_defect": "most", "chemical_potentials_from_elements_at_0_K_eV": {"Si": -0.37}, "in_equilibrium_with": ["solid CdSiAs₂ from the Materials Project", "solid CdAs₂ from the Materials Project"]}, "opposite_growth": {"chemical_potentials_from_elements_at_0_K_eV": {"Si": 0.0}, "in_equilibrium_with": ["elemental Si"], "adds_to_formation_energy_eV": 0.37}, "unpaired_electrons": {"+2": 0, "+1": 1, "0": 0, "-2": 0, "-3": 1, "-4": 0}, "capture_of_a_carrier": {"charge_before": -2, "captures": "hole", "zero_phonon_line_eV": 1.12, "relaxation_energy_eV": 0.37, "mean_phonon_energy_meV": 19, "huang_rhys_factor": 19.5, "classical_barrier_to_nonradiative_capture_eV": 0.39, "emission_peak_if_radiative_eV": 0.76, "emission_width_at_300_K_eV": 0.33}}, "ground_state": {"method": "r²SCAN", "program": "our DFT code", "energy_above_hull_meV_per_atom": 3, "magnetic_order": "none"}, "notes_on_the_results": {"notes": ["Aligned by the mean electrostatic potential, HSE06's valence-band top lies 0.24 eV below r²SCAN's, and its conduction-band bottom 0.11 eV above r²SCAN's, whose gap is 1.46 eV with the supercell's settings. Unless it is said below, a deep level stays put while those edges move, so its depth changes by that edge's shift.", "The level (0/−2) takes more than one electron at once (negative U), and there the charge −1 lies 0.13 eV higher.", "At a charge of −4, its 2 nearest P (at first 2.26 Å away) move about 0.15 Å inwards, and its 2 nearest As (at first 2.36 Å away) move about 0.3 Å inwards. At a charge of −3, with one unpaired electron and 59% of the atoms' spin on one P and one As, its 2 nearest P (at first 2.26 Å away) move about 0.15 Å inwards, and its 2 nearest As (at first 2.36 Å away) move about 0.3 Å inwards. At a charge of −2, one As atom nearby moves 1.5 Å towards the site, and then has 1 P at 2.37 Å, 1 As at 2.58 Å and 1 Cd at 2.67 Å. At a charge of 0, one P atom nearby moves 2.2 Å, into the empty site, and then has 1 P at 2.22 Å and 2 As at 2.32 to 2.39 Å. At a charge of +1, with one unpaired electron and 44% of the atoms' spin on one Si, one As atom nearby moves 2.1 Å, into the empty site, and then has 2 P at 2.36 to 2.38 Å and 1 As at 2.45 Å.", "These energies put the crystal 3 meV per atom above its competing phases of other formulas, which is within the functional's error, so it is taken as level with them, which narrows the chemical potentials' range or fixes them.", "At a charge of −2 the defect can capture a hole from the valence-band top, which frees 1.12 eV. The atoms then move, by 6.3 amu^½ Å in mass-weighted distance, and give 0.37 eV to phonons, so the emission peaks at 0.76 eV. Of that relaxation, 0.04 eV is the correction for the cell's size, mostly for the ions' polarisation beyond it. The motion and its forces are only those within the cell. By the forces that set off that motion, the phonons' mean energy is 19 meV, and so the Huang–Rhys factor is 19. That makes the band 0.19 eV wide at half its height in the cold, and 0.33 eV at 300 K. The two states' parabolas cross 0.39 eV up, which is the classical barrier to capture without light. Any error in HSE06's gap passes into these energies. This capture is at the level (−1/−2), 1.12 eV above the valence-band top and 0.70 eV below the conduction-band bottom. That isn't among the levels above, since the state at a charge of −1 misses being stable by 0.13 eV where it comes nearest. In that state, with one unpaired electron and 60% of the atoms' spin on one P, one As and one Cd, one As atom nearby moves 1.9 Å, into the empty site, and then has 2 P at 2.36 to 2.64 Å and 1 As at 2.50 Å. Stiff modes rule the phonons' mean energy, so the Huang–Rhys factor is a lower bound. In our tests in GaN, this method's emission peaks were 0.15 to 0.9 eV too low.", "With the Fermi level at the valence-band top, the formation energy is 2.78 eV at a charge of +4. By these runs that charge is never stable, and in a larger cell the defect may not keep it.", "At a charge of +3, where it isn't stable, the last carriers may be the band's own, which only so small a cell holds near the defect. The size correction reaches 2.9 eV, so the energy at a charge of −3 and −4 is less sure. The charges +1 and −3 are stable by 0.05 eV at most, which is within this method's error, so they may not all be stable. Its structure at a charge of +2 isn't described here, and may differ by bonds that are broken or made. At a charge of 0 it has in effect become P on Si's site beside a vacancy of P. At a charge of +1 it has in effect become As on Si's site beside a vacancy of As. No barrier to that change was calculated, so a plain vacancy may persist, with other levels. Only the nearest neighbours are listed, so longer bonds may be left out."], "on_the_method": {"known_error": "This sort of defect wasn't checked systematically, but donors' levels deeper than 0.1 eV were 0.4 eV from measured ones on average, and anion vacancies' 0.6 eV; formation energies were 0.5 eV off for Schottky and Frenkel pairs, nearly all in halides, and a like calculation of neutral oxygen vacancies was 0.8 eV off."}}, "run_times": {"this_property": ["Our DFT code, r²SCAN single point (8 atoms, 60 k-points): 10 s on 4 vCPUs (AMD EPYC).", "Our DFT code, HSE06 single point with band energies (8 atoms, 80 k-points, bands at 4 k-points): 86 s on 16 vCPUs (AMD EPYC).", "Our DFT code, r²SCAN single point with band energies (8 atoms, 5×5×5 k-mesh, bands at 4 k-points): 13 s on 4 vCPUs (AMD EPYC).", "Our DFT code, r²SCAN DFPT Γ-point phonons, permittivity and Born charges with their ground state (8 atoms, 128 k-points, further k-points of its own for the field's response): 90 s on 16 vCPUs (AMD EPYC).", "pydefect, finite-size charge corrections, 74 runs: 2 to 5 s each on 4 vCPUs, summing to 2.8 min.", "Its runs, timed or not, include those on the perfect crystal, and any on an element, but not those behind its hull of competing phases."]}}